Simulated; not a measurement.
{"formula": "Sr3Sn2As4", "space_group": "C2/c", "property": "orbital make-up of the electronic states", "method": {"name": "r²SCAN+rVV10, with Löwdin's projections of the states", "program": "our DFT code", "known_error": "In our tests on 61 crystals, our DFT code and VASP agreed within 0.05 eV on a centre and 1 point on a share nine times in ten, but another choice of orbitals often changes a share by 10 to 60% of itself, and typically moves a centre by 0.1 eV, or by 0.3 for an early metal's d and 0.7 for a metal's p."}, "notes": ["Our DFT code projects the states on free atoms' orbitals, made orthogonal by Löwdin's method, and our own script averages over energy, so counts and shares are approximate.", "A shell's centre is the mean energy of the middle 80% of its filled states, over all its element's atoms, and its marks are the means around their 10% and 90% points. Its count includes its share of the bonds, so a formally empty shell has one too.", "Energies are from the valence-band top, and states are counted down to −17 eV. A shell may have gaps between its marks, so its centre is a mean and needn't be a level. Weight in a distant band can pull a mark far out, and the centre too.", "The shares of the highest filled and the lowest empty state are means over any states that are degenerate with them. Those within 0.3 eV can differ, since a flatter band nearby can outweigh that state.", "The rest of the states lies in shells that aren't named, such as most elements' outer s, or in no orbital, as between the atoms. Most metals' empty p shells aren't projected on, so their neighbours' counts and shares take in part of that weight.", "The empty d shell of Sr is projected on for the shares, and not for the counts.", "The d shell of Sr is wide enough to take in part of the neighbours' states, so its weight in the filled states can be too high.", "These states are calculated without spin–orbit coupling, which would split Sn 5p."], "caution": "The crystal's structure or ground state is in some doubt; see the notes after the results.", "values": {"filled_shells": {"Sn 5s": {"electrons_per_atom": 1.3, "centre_eV": -8.0, "lower_mark_eV": -11.5, "upper_mark_eV": -4.4}, "Sn 5p": {"electrons_per_atom": 2.5, "centre_eV": null, "lower_mark_eV": null, "upper_mark_eV": -1.2}, "As 4s": {"electrons_per_atom": 1.7, "centre_eV": -10.15, "lower_mark_eV": -11.4, "upper_mark_eV": -5.6}, "As 4p": {"electrons_per_atom": 4.3, "centre_eV": -1.91, "lower_mark_eV": -4.4, "upper_mark_eV": -0.6}}, "shares_within_0.3_eV_of_the_valence_band_top_percent": {"As 4p": 76, "Sn 5p": 11, "Sr 4d": 8, "Sn 5s": 1, "As 4s": 1, "the rest": 3}, "shares_within_0.3_eV_of_the_conduction_band_bottom_percent": {"As 4p": 36, "Sn 5s": 20, "Sr 4d": 17, "Sn 5p": 15, "As 4s": 7, "the rest": 5}, "shares_of_the_highest_filled_state_percent": {"As 4p": 70, "Sn 5p": 19, "Sr 4d": 5, "Sn 5s": 2, "the rest": 3}, "shares_of_the_lowest_empty_state_percent": {"As 4p": 29, "Sn 5s": 23, "Sr 4d": 20, "Sn 5p": 14, "As 4s": 8, "the rest": 5}}, "structure": {"cell": {"a": 15.639, "b": 8.473, "c": 8.254, "beta": 92.89}, "sites": [["Sr", "4e", 0, 0.0079, 0.25], ["Sr", "8f", 0.123, 0.4208, 0.8543], ["Sn", "8f", 0.184, 0.1362, 0.5168], ["As", "8f", 0.0386, 0.2745, 0.5055], ["As", "8f", 0.2284, 0.1014, 0.8341]], "relaxed_in": "r²SCAN+rVV10", "starting_structure": "a calculated one from the Alexandria database"}, "ground_state": {"method": "r²SCAN+rVV10", "program": "our DFT code", "energy_above_hull_meV_per_atom": 112, "magnetic_order": "none"}, "notes_on_the_results": {"notes": ["Part of Sn 5p lies far down, among the s bands, which pull its lower mark down to −10.4 eV, and can pull its centre too, which comes out at −4.03 eV, so neither is given as a value.", "The remaining notes are on the crystal's structure and ground state.", "The crystal lies 112 meV per atom above another structure of this formula, one from the Materials Project in space group P2_1/c.", "In r²SCAN+rVV10, a gap as narrow as this crystal's is often half the real one, or less."]}, "run_times": {"this_property": ["Our DFT code, r²SCAN+rVV10 single point with density of states, 2 runs (18 atoms, 4×4×4 k-mesh, 448-point k-mesh for the density of states): 42 s to 2.8 min each on 16 vCPUs.", "Of these, the runs added for the analysis of the shells (methods run: r²SCAN+rVV10) used 11 vCPU-minutes.", "Of these, the runs added for the analysis of the band edges (methods run: r²SCAN+rVV10) used 44 vCPU-minutes.", "A calculation may also rest on runs that weren't added for it."]}}